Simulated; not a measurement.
{"formula": "NbRh5Zn4", "space_group": "P4/mmm", "property": "Bader charges", "method": {"name": "r²SCAN, with Bader's analysis of the density", "program": "our DFT code", "known_error": "In our tests on over 100 crystals, our DFT code's and VASP's mean charges of an element differed by 0.01 e in the median, and by about 0.3 e at most, in perchlorates, where our DFT code's match a calculation with all the electrons."}, "notes": ["Sites are numbered by element in the order of the structure's list, and are given only where an element's atoms differ by 0.05 e or more.", "A Bader charge is not an oxidation state: in a salt it's usually smaller, and in an alloy it also counts how the atoms share the space.", "Our own script averages the atoms' charges, and gives any maximum of the density on a bond between two like atoms of a non-metal or metalloid to those atoms.", "Electrons between the atoms, as in an electride, count as an atom's unless the density has a maximum there."], "structure": {"cell": {"a": 3.071, "c": 14.743}, "sites": [["Nb", "1a", 0, 0, 0], ["Rh", "1d", 0.5, 0.5, 0.5], ["Rh", "2h", 0.5, 0.5, 0.1047], ["Rh", "2h", 0.5, 0.5, 0.303], ["Zn", "2g", 0, 0, 0.2103], ["Zn", "2g", 0, 0, 0.4027]], "relaxed_in": "r²SCAN", "starting_structure": "a calculated one from the Alexandria database"}, "values": {"mean_charges_e": {"Nb": 1.38, "Rh": -0.62, "Zn": 0.44}, "charges_of_unlike_sites_e": {"Rh1": -0.47, "Rh2": -0.83, "Rh3": -0.49, "Zn1": 0.41, "Zn2": 0.46}, "mean_basin_volumes_Å3": {"Nb": 12.2, "Rh": 16.7, "Zn": 10.8}}, "ground_state": {"method": "r²SCAN", "program": "our DFT code", "energy_above_hull_meV_per_atom": 94, "magnetic_order": "none"}, "run_times": {"this_property": ["Our DFT code, r²SCAN single point with Bader charges (10 atoms, 676 k-points): 33 s on 4 vCPUs (AMD EPYC)."]}}